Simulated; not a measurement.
{"reaction": "[Zn(NH₂OH)₂(H₂O)₄]²⁺ + NH₂OH ⇌ [Zn(NH₂OH)₃(H₂O)₃]²⁺ + H₂O", "what": "Binding of NH₂OH, to give Zn(II) with 3 × hydroxylamine, at a net charge of +2", "ligand": {"name": "hydroxylamine", "as_a_neutral_molecule": "NH₂OH", "SMILES_without_its_movable_protons,_and_with_its_donors_numbered": "[NH2:1][O-:2]"}, "about": "An equilibrium in water at 25 °C and infinite dilution, of the sort that decides what wet etches, cleans and polishes dissolve and keep in solution. A complex here has one central atom, and is given in its lowest form found, with whatever number of bound waters that has. Ions and ligands are crossed to fill series, so many of these species would really precipitate, polymerise or react further, or form too slowly to be seen, and none of that is considered.", "series": ["Binding of NH₂OH, to give M(II) with 3 × hydroxylamine, at a net charge of +2", "Binding of L, with a charge of 0, to give Zn(II) with 3 × L, at a net charge of +2", "Binding of NH₂OH, to give Zn(II) with n × hydroxylamine, at a net charge of +2"], "method": {"solvent": "There are two models of the water, both inside a continuum. The fuller one gives each solute 12 explicit outer waters, beyond any that are bound to its centre. The other has no outer waters. The continuum has no hydrogen bonds, and hydrates small or highly charged ions too weakly, so without outer waters a reaction that neutralises charge is often too favourable by many powers of ten.", "structures": "The learned potential OrbMol-v2, with a cheap continuum and corrections from DFT, searched the number of bound waters, the donors, the protons' places, the shape and the conformation. The lowest forms were then relaxed in B3LYP-D4 by PySCF, in C-PCM water with SMD's radii, with def2-SVP on H to F, def2-TZVP on heavier atoms (less the main groups' f functions), and diffuse functions on N, chalcogens and halogens. They were ranked by their free energy in ωB97M-V, the main method, less 8 kJ/mol for each bound water, which is our estimate of its gain from outer waters. The lowest was given outer waters, as were any close second and any likely form with one or two more bound waters, which may last only among outer ones. The lowest of those was then taken, by that method and the potential's vibrations, or by DFT's own where those were in doubt. It's used in every method. The model with no outer waters uses the form from which that cluster was begun, which needn't be its own lowest. Except under its clusters, a species is described below as it is with no outer waters.", "outer_waters": "The learned potential searched about 250 arrangements of the outer waters on that form, and B3LYP-D4 relaxed the whole of the likeliest cluster in which the solute keeps its protons and ligands. Its vibrations are from one-sided differences of DFT's forces, less the potential's estimate of their anharmonic error. A solute X has the chemical potential of X(H₂O)₁₂, less that of (H₂O)₁₂ at a twelfth of the liquid's concentration. One minimum so stands for the liquid's many arrangements. Bound waters may come off as it relaxes, which leaves more than 12 outer ones, and those further ones are subtracted at water's own chemical potential. The solute's conformation isn't searched again among the waters, so it may keep an inner hydrogen bond that they would really open. A free ligand, or an ion with only water's ligands, usually has the mean of two or three independent searches. Any CCSD(T) value with outer waters is ωB97M-V's, plus what CCSD(T) changes in the reaction without them, in which each proton is for this counted as H₃O⁺ less H₂O. There is none if a species has another form among the waters.", "free_energies": "All methods share the terms for nuclear motion: a rigid rotor with B3LYP-D4's unscaled harmonic vibrations, from differences of its forces, with Grimme's free-rotor entropy for modes under about 100 cm⁻¹. Small imaginary wavenumbers, which waters' nearly free turns often give, count as real. The terms include the spin's multiplicity and the symmetry number, which for a complex and its clusters is that of its donors on the nearest ideal polyhedron, halved if it's chiral and its ligand isn't. A linear complex has the whole molecule's, if that is larger. Other forms, conformers and orbital degeneracy aren't counted. Solutes are at 1 mol/L, and water is the pure liquid.", "energies": "Final energies are single points by PySCF, in the def2-TZVPD basis with density fitting, in SMD's continuum of water at 25 °C, with SMD18's radii for Br and I and at least 2 Å for each metal. Elements past Kr have def2's scalar-relativistic core potentials, and there is no other relativity, no spin–orbit coupling and no counterpoise correction. The second continuum is C-PCM, with 1.2 times the van der Waals radii (1.32 Å for H, and at least 2.4 Å for metals) and no surface tensions. The values in a vacuum are on the same structures. There most ions with two or more negative charges don't bind their last electrons, which only the basis holds in. CCSD(T) is a composite estimate of its basis limit in a vacuum, with ωB97M-V's solvation energy added: Hartree–Fock in quadruple zeta, MP2's correlation extrapolated from triple and quadruple zeta (both by PySCF), and Psi4's DLPNO-CCSD(T) less its local MP2 in triple zeta, with its normal cut-offs, but for a tight one on pairs and looser ones on triples. The bases are jun-cc-pV(n+d)Z for H, B to F and Al to Cl, cc-pwCVnZ for the d block, and aug-cc-pwCVnZ less its highest diffuse shell for the heavier p block, with core potentials from Cu on. The d block's outer cores and the heavier p block's d shells are correlated, and other cores are frozen. On 14 small reactions of ours, the local approximation was 0.014 eV (0.6% of their mean size) from canonical CCSD(T) on average, and at most 0.04 eV (3%), and bound every complex a little too weakly.", "water": "With outer waters, a water molecule's chemical potential is the step from (H₂O)₁₂ to (H₂O)₁₃, by the means of about 16 searches of each. Without them, it's that of one molecule in the continuum, at 55.34 mol/L.", "properties": "Charges, spins and Wiberg's bond orders are of ωB97M-V's orbitals in SMD, in intrinsic atomic orbitals that are built on the free atoms' Hartree–Fock orbitals. The frontier levels are that calculation's too, where the lowest empty one is often a diffuse state, and the dipole is about the centre of mass.", "tests": "Of 464 species that were searched again with twice the starts, 13 came out over 14 kJ/mol lower with outer waters, which is 2.5 powers of ten in a constant, and 13 as much higher. The largest fall was 25 kJ/mol. Of 925 searches of outer waters on ions that had several, 1 ended over 25 kJ/mol above their middle one, or the lower of two. Such a stray is left out, but wouldn't be noticed in a complex with a ligand, which nearly always has only one. In 189 reactions with no outer waters, ωB97M-V/def2-QZVPPD was 2.9 kJ/mol from the main method on average (4.2% of their free energies' mean size). In 189 reactions with no outer waters, ωB97M-V by Psi4 was 0.9 kJ/mol from the main method on average (1.3% of their free energies' mean size).", "runs": "The runs below include those on rival forms, whose warnings needn't apply to the forms that are used."}, "doubts": ["Some of these results are doubtful; see the notes after them."], "results": [{"model": "with 12 outer waters", "equation": "[Zn(NH₂OH)₂(H₂O)₄]²⁺ + NH₂OH ⇌ [Zn(NH₂OH)₃(H₂O)₃]²⁺ + H₂O", "known_error": "Against 553 binding constants that were measured, or follow from measured constants, ωB97M-V's values with 12 outer waters were 2.5 powers of ten off on average (50% of their mean size), with a mean error of +1.8. The other methods' average misses were: PBE0-D3(BJ) 3.3, r²SCAN-D4 2.9, CCSD(T) 2.5 (on 131). Between like-charged cases that differ only in the ion or the ligand, the 2741 changes were off by 67% of their measured mean size, and 92% of the 1754 of a power of ten or more had the right sign. Within one oxidation state, the 2708 changes were off by 67% of their measured mean size, and 92% of the 1736 of a power of ten or more had the right sign. The check of ωB97M-V, whose marks were 2 powers of ten, 50% and 85%, was missed. For the 270 with a ligand that we class, like this one, as binding by one donor, the mean error was +0.3, with a standard deviation of 1.9. For the 78 with this case's charges, the mean error was +2.4, with a standard deviation of 1.8. For the 45 with this ion, the mean error was +2.7, with a standard deviation of 2.1. Too few have this ligand to give an error for those.", "scatter": "Independent searches of one solute's outer waters scatter by about 6 kJ/mol, which here is a standard deviation of about 1.5 in the value.", "log₁₀ K of binding": {"ωB97M-V": 1.3, "PBE0-D3(BJ)": 1.9, "r²SCAN-D4": 1.2, "CCSD(T)": 1.4}, "agreement": "The 4 methods agree in sign, and span 0.7, or 54% of ωB97M-V's value. They share the structures and the model of the water, whose errors aren't in that spread."}, {"model": "with no outer waters", "equation": "[Zn(NH₂OH)₂(H₂O)₄]²⁺ + NH₂OH ⇌ [Zn(NH₂OH)₃(H₂O)₃]²⁺ + H₂O", "known_error": "Against 553 binding constants that were measured, or follow from measured constants, ωB97M-V's values with no outer waters were 9.3 powers of ten off on average (185% of their mean size), with a mean error of +9.3. The other methods' average misses were: PBE0-D3(BJ) 10.0, r²SCAN-D4 10.1, LC-ωPBE-D3(BJ) 10.4, CCSD(T) 9.1 (on 188). Between like-charged cases that differ only in the ion or the ligand, the 2741 changes were off by 121% of their measured mean size, and 93% of the 1754 of a power of ten or more had the right sign. Within one oxidation state, the 2708 changes were off by 120% of their measured mean size, and 93% of the 1736 of a power of ten or more had the right sign. The check of ωB97M-V, whose marks were 2 powers of ten, 50% and 85%, was missed. For the 270 with a ligand that we class, like this one, as binding by one donor, the mean error was +6.9, with a standard deviation of 5.1. For the 78 with this case's charges, the mean error was +4.3, with a standard deviation of 3.5. For the 45 with this ion, the mean error was +8.0, with a standard deviation of 5.3. Too few have this ligand to give an error for those.", "log₁₀ K of binding": {"ωB97M-V": 1.6, "PBE0-D3(BJ)": 2.0, "r²SCAN-D4": 1.7, "LC-ωPBE-D3(BJ)": 2.2, "CCSD(T)": 1.7}, "agreement": "The 5 methods agree in sign, and span 0.6, or 38% of ωB97M-V's value. They share the structures and the model of the water, whose errors aren't in that spread.", "in_another_continuum": {"ωB97M-V in C-PCM": 1.4}}], "free_energy's_parts_kJ_per_mol": {"ωB97M-V energy in a vacuum": -42.7, "ωB97M-V SMD solvation": 16.1, "B3LYP-D4 nuclear motion, with spin and symmetry": 17.6, "total with no outer waters": -9.0, "ωB97M-V change to the model with outer waters": 1.8, "total with 12 outer waters": -7.2}, "species": [{"species": "[Zn(NH₂OH)₂(H₂O)₄]²⁺", "spin": "singlet", "coordination_number": 6, "shape": "octahedral", "opposite_each_other": ["H₂O and H₂O", "H₂O and O on N of NH₂OH", "H₂O and amine N of NH₂OH"], "bonds_to_the_centre": [{"donor": "O on N of NH₂OH", "B3LYP-D4_lengths_Å": [2.083], "ωB97M-V_bond_orders": [0.13]}, {"donor": "amine N of NH₂OH", "B3LYP-D4_lengths_Å": [2.143], "ωB97M-V_bond_orders": [0.16]}, {"donor": "H₂O", "B3LYP-D4_lengths_Å": [2.141, 2.144, 2.147, 2.201], "ωB97M-V_bond_orders": [0.11, 0.1, 0.11, 0.09]}], "ωB97M-V_charges_e": {"Zn": 1.55, "NH₂OH, on average": 0.08, "H₂O, on average": 0.07}, "the_ligands'_movable_protons_are_on": {"O on N": 1, "amine N": 1}, "most_positive_proton": {"on": "O", "ωB97M-V_charge_e": 0.436, "B3LYP-D4_bond_length_Å": 0.971}, "ωB97M-V_levels_eV": {"highest filled": -10.46, "lowest empty": 0.391}, "ωB97M-V_dipole_D": 9.6, "ωB97M-V_SMD_solvation_energy_kJ_per_mol": -896.1, "CCSD_T1_diagnostic": 0.0104, "B3LYP-D4_zero_point_energy_kJ_per_mol": 486.1, "symmetry_number": 1, "searched": {"relaxations by the learned potential": 660, "constitutions ranked by DFT": 90, "forms that DFT began to relax": 13}, "other_forms": [{"form": "[Zn(NH₂OH)₂(H₂O)₃]²⁺", "spin": "singlet", "shape": "trigonal bipyramidal", "donors": {"amine N of NH₂OH": 1, "O on N of NH₂OH": 1, "H₂O": 3}, "the_ligands'_movable_protons_are_on": {"O on N": 1, "amine N": 1}, "free_energy_above_it_with_no_outer_waters_kJ_per_mol": {"ωB97M-V": 12.0, "PBE0-D3(BJ)": 10.7, "r²SCAN-D4": 17.0, "LC-ωPBE-D3(BJ)": 7.4}}, {"form": "[Zn(NH₂OH)₂(H₂O)₄]²⁺", "spin": "singlet", "shape": "octahedral", "donors": {"O on NH of NH₂OH": 1, "amine N of NH₂OH": 1, "H₂O": 4}, "the_ligands'_movable_protons_are_on": {"O on N, bound to the centre": 1, "O on N": 1}, "free_energy_above_it_with_no_outer_waters_kJ_per_mol": {"ωB97M-V": 19.9, "PBE0-D3(BJ)": 23.8, "r²SCAN-D4": 24.7, "LC-ωPBE-D3(BJ)": 24.3}}], "its_clusters_with_outer_waters": [{"hydrogen_bonds_given_to_the_outer_waters": 10, "hydrogen_bonds_taken_from_them": 5, "ωB97M-V_charge_on_them_e": 0.38, "B3LYP-D4_bonds_to_the_centre_Å": {"O on N of NH₂OH": [2.1], "amine N of NH₂OH": [2.193], "H₂O": [2.115, 2.122, 2.175, 2.201]}, "ωB97M-V_chemical_potential_less_that_with_no_outer_waters_kJ_per_mol": -26.9}]}, {"species": "NH₂OH", "spin": "singlet", "the_ligands'_movable_protons_are_on": {"O on N": 1}, "most_positive_proton": {"on": "O", "ωB97M-V_charge_e": 0.421, "B3LYP-D4_bond_length_Å": 0.969}, "ωB97M-V_most_negative_donor's_charge_e": -0.55, "ωB97M-V_levels_eV": {"highest filled": -10.035, "lowest empty": 1.509}, "ωB97M-V_dipole_D": 0.78, "ωB97M-V_SMD_solvation_energy_kJ_per_mol": -21.9, "CCSD_T1_diagnostic": 0.0104, "B3LYP-D4_zero_point_energy_kJ_per_mol": 104.1, "symmetry_number": 1, "searched": {"relaxations by the learned potential": 132, "constitutions ranked by DFT": 2, "forms that DFT began to relax": 3}, "its_clusters_with_outer_waters": [{"hydrogen_bonds_given_to_the_outer_waters": 2, "hydrogen_bonds_taken_from_them": 2, "ωB97M-V_charge_on_them_e": -0.06, "ωB97M-V_chemical_potential_less_that_with_no_outer_waters_kJ_per_mol": 6.5}, {"hydrogen_bonds_given_to_the_outer_waters": 2, "hydrogen_bonds_taken_from_them": 2, "ωB97M-V_charge_on_them_e": -0.05, "ωB97M-V_chemical_potential_less_that_with_no_outer_waters_kJ_per_mol": 9.8}, {"hydrogen_bonds_given_to_the_outer_waters": 1, "hydrogen_bonds_taken_from_them": 2, "ωB97M-V_charge_on_them_e": -0.06, "ωB97M-V_chemical_potential_less_that_with_no_outer_waters_kJ_per_mol": 15.2}]}, {"species": "[Zn(NH₂OH)₃(H₂O)₃]²⁺", "spin": "singlet", "coordination_number": 6, "shape": "octahedral", "opposite_each_other": ["H₂O and H₂O", "H₂O and amine N of NH₂OH", "O on N of NH₂OH and amine N of NH₂OH"], "bonds_to_the_centre": [{"donor": "O on N of NH₂OH", "B3LYP-D4_lengths_Å": [2.085], "ωB97M-V_bond_orders": [0.14]}, {"donor": "amine N of NH₂OH", "B3LYP-D4_lengths_Å": [2.124, 2.155], "ωB97M-V_bond_orders": [0.15, 0.15]}, {"donor": "H₂O", "B3LYP-D4_lengths_Å": [2.168, 2.19, 2.238], "ωB97M-V_bond_orders": [0.09, 0.09, 0.08]}], "ωB97M-V_charges_e": {"Zn": 1.54, "NH₂OH, on average": 0.08, "H₂O, on average": 0.07}, "the_ligands'_movable_protons_are_on": {"O on N": 2, "amine N": 1}, "most_positive_proton": {"on": "O", "ωB97M-V_charge_e": 0.435, "B3LYP-D4_bond_length_Å": 0.971}, "ωB97M-V_levels_eV": {"highest filled": -10.291, "lowest empty": 0.486}, "ωB97M-V_dipole_D": 10.69, "ωB97M-V_SMD_solvation_energy_kJ_per_mol": -871.0, "CCSD_T1_diagnostic": 0.0105, "B3LYP-D4_zero_point_energy_kJ_per_mol": 533.7, "symmetry_number": 1, "searched": {"relaxations by the learned potential": 264, "constitutions ranked by DFT": 32, "forms that DFT began to relax": 9}, "other_forms": [{"form": "[Zn(NH₂OH)₃(H₂O)₂]²⁺", "spin": "singlet", "shape": "trigonal bipyramidal", "donors": {"amine N of NH₂OH": 3, "H₂O": 2}, "the_ligands'_movable_protons_are_on": {"O on N": 3}, "free_energy_above_it_with_no_outer_waters_kJ_per_mol": {"ωB97M-V": 7.0, "PBE0-D3(BJ)": 4.5, "r²SCAN-D4": 14.3, "LC-ωPBE-D3(BJ)": 1.0}}], "B3LYP-D4_harmonic_wavenumbers_cm⁻¹": "30 50 62 80 80 95 100 101 107 117 128 137 144 169 177 211 219 229 251 261 270 297 297 337 363 371 392 399 404 486 523 536 541 597 776 1004 1007 1064 1194 1202 1204 1208 1312 1323 1402 1516 1537 1572 1578 1583 1585 1602 1605 1618 3251 3296 3408 3430 3454 3455 3510 3528 3713 3750 3751 3752 3826 3829 3830", "B3LYP-D4_atoms_Å": "Zn 0.000 0.000 0.000; N 0.127 2.020 0.643; O -0.053 2.908 -0.446; H 1.042 2.209 1.069; H -0.585 2.227 1.352; N -0.798 -2.812 0.305; O -0.090 -2.003 -0.571; H -0.196 -3.136 1.078; H -1.165 -3.644 -0.180; N -0.882 0.425 -1.919; O -1.270 -0.774 -2.577; H -1.723 1.006 -1.845; H -0.243 0.920 -2.549; O 2.061 0.027 -0.671; O 0.687 -0.669 1.969; O -2.013 -0.324 0.922; H 0.026 3.815 -0.101; H -1.593 -2.291 0.720; H -0.943 -1.475 -1.950; H 2.313 -0.777 -1.153; H 2.300 0.762 -1.259; H 0.271 -0.249 2.740; H 1.642 -0.561 2.103; H -2.774 0.047 0.446; H -2.117 -0.035 1.843", "its_clusters_with_outer_waters": [{"hydrogen_bonds_given_to_the_outer_waters": 8, "hydrogen_bonds_taken_from_them": 4, "ωB97M-V_charge_on_them_e": 0.31, "B3LYP-D4_bonds_to_the_centre_Å": {"amine N of NH₂OH": [2.13, 2.162], "O on N of NH₂OH": [2.14], "H₂O": [2.157, 2.18, 2.204]}, "ωB97M-V_chemical_potential_less_that_with_no_outer_waters_kJ_per_mol": -23.6}], "the_first_cluster's_B3LYP-D4_atoms_Å": "Zn 0.000 0.000 0.000; N 0.509 2.039 0.349; O 0.466 2.816 -0.837; H 1.438 2.151 0.768; H -0.161 2.443 1.011; N -1.245 -2.595 0.681; O -0.587 -2.019 -0.396; H -0.580 -3.064 1.314; H -1.933 -3.294 0.364; N -1.014 0.434 -1.860; O -1.875 -0.638 -2.242; H -1.608 1.269 -1.759; H -0.386 0.607 -2.650; O 1.927 -0.355 -0.955; O 0.839 -0.628 1.885; O -1.897 0.070 1.121; H 0.455 3.768 -0.547; H -1.739 -1.851 1.216; H -1.576 -1.372 -1.639; H 1.959 -1.276 -1.316; H 2.055 0.277 -1.709; H 0.617 -0.010 2.624; H 1.817 -0.560 1.816; H -2.714 0.160 0.568; H -1.945 0.781 1.806; O 0.204 5.176 0.382; H 0.089 6.002 -0.112; H -0.691 4.931 0.734; O 2.655 4.660 1.602; H 1.778 4.858 1.199; H 3.286 4.738 0.871; O 2.035 1.642 -2.767; H 1.540 2.208 -2.131; H 2.900 2.066 -2.873; O 1.575 -2.966 -1.646; H 2.112 -3.574 -1.117; H 0.743 -2.820 -1.124; O 3.463 0.048 1.256; H 3.095 -0.083 0.349; H 4.278 -0.475 1.298; O 0.553 1.321 3.797; H 1.419 1.738 3.520; H 0.650 1.094 4.734; O 2.896 2.249 2.916; H 3.163 1.555 2.275; H 2.821 3.089 2.403; O -1.865 2.112 2.933; H -0.973 1.922 3.327; H -2.494 2.080 3.669; O -3.997 0.235 -0.590; H -3.514 -0.222 -1.308; H -4.835 -0.263 -0.440; O -2.957 2.778 -1.171; H -2.706 3.239 -0.342; H -3.478 1.999 -0.886; O -2.185 4.180 1.185; H -2.082 3.490 1.887; H -2.864 4.789 1.512; O -6.373 -1.068 -0.096; H -6.705 -1.574 -0.855; H -6.302 -1.721 0.618"}], "notes_on_the_results": {"doubts": ["[Zn(NH₂OH)₂(H₂O)₄]²⁺: It has an imaginary wavenumber of 109i cm⁻¹, which was counted as real, so it may not be a minimum.", "[Zn(NH₂OH)₃(H₂O)₃]²⁺: In a cluster with outer waters: It has an imaginary wavenumber of 122i cm⁻¹, which was counted as real, so it may not be a minimum."]}, "run_times": ["a search by a learned potential (OrbMol-v2, with a cheap continuum), with single points by B3LYP-D4 in C-PCM water in PySCF (23 atoms): 268 s on 16 vCPUs (AMD EPYC).", "relaxation of the likeliest forms by B3LYP-D4 in C-PCM water, in PySCF, 5 runs (20 to 25 atoms): 121 to 865 s each on 8 vCPUs (AMD EPYC, Intel Xeon).", "a search by a learned potential (OrbMol-v2, with a cheap continuum), with single points and forces by B3LYP-D4 in C-PCM water in PySCF, 3 runs (23 to 25 atoms): 392 to 494 s each on 16 vCPUs (AMD EPYC).", "a search by a learned potential (OrbMol-v2, with a cheap continuum), with single points by B3LYP-D4 in C-PCM water in PySCF, 2 runs (3 to 5 atoms): 18 to 40 s each on 8 vCPUs (AMD EPYC).", "relaxation of the likeliest forms by B3LYP-D4 in C-PCM water, in PySCF, 2 runs (3 to 5 atoms): 17 to 33 s each on 4 vCPUs (AMD EPYC).", "vibrations by B3LYP-D4 in C-PCM water, in PySCF, 2 runs (3 to 5 atoms): 5 to 11 s each on 4 vCPUs (AMD EPYC).", "def2-TZVPD single points in PySCF, in four functionals in SMD water, and in ωB97M-V also in C-PCM and a vacuum, 15 runs (3 to 25 atoms): 11 to 863 s each on 4 vCPUs (AMD EPYC, Intel Xeon).", "vibrations by B3LYP-D4 in C-PCM water, in PySCF, 5 runs (20 to 25 atoms): 302 to 580 s each on 16 vCPUs (AMD EPYC, Intel Xeon).", "a search of outer waters by a learned potential (OrbMol-v2, with a cheap continuum), 5 runs (41 to 61 atoms): 557 to 1,164 s each on 32 vCPUs (AMD EPYC).", "relaxation with outer waters by B3LYP-D4 in C-PCM water, in PySCF, 5 runs (41 to 61 atoms): 406 to 1,163 s each on 16 vCPUs (AMD EPYC).", "vibrations with outer waters by B3LYP-D4 in C-PCM water, in PySCF, 9 runs (41 to 61 atoms): 809 to 2,367 s each on 32 vCPUs (AMD EPYC, Intel Xeon).", "def2-TZVPD single points in PySCF, in three functionals in SMD water, 2 runs (59 to 61 atoms): 760 to 937 s each on 32 vCPUs (AMD EPYC).", "def2-TZVPD single points in PySCF, in three functionals in SMD water, 3 runs (41 atoms): 702 to 901 s each on 8 vCPUs (AMD EPYC, Intel Xeon)."]}